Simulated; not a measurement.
{"formula": "LiFePO4", "space_group": "Pnma", "property": "each d shell's own U and V, and the gap and moments with them", "method": {"name": "linear response for U and V in r²SCAN, starting from the crystal as relaxed in r²SCAN+U (U = 2.5 eV on Fe)", "program": "dft", "settings": {"element": "Fe"}, "run_in": "r²SCAN+U+V", "as_run": ["The DFT code calculated U and V by linear response in r²SCAN, from small finite shifts of the levels, in the ground state's magnetic order and with no atom moved, and repeated that until they were self-consistent."], "by_quantity": ["band gap, spin moment of Fe: r²SCAN with its own U and V"], "in_general": "U, the repulsion within a d shell, and V, that with the ligands' p shells, come from their occupations' response to shifted levels, self-consistently in r²SCAN, on the ground state's structure and magnetic order. A U belongs to its functional and orbitals, here the 2+ ions'. Gaps missed measured ones by 0.4 eV on average in chlorides, bromides and chalcogenides, and 1 in oxides. MnF₂'s is over 3 eV too narrow. The DFT code calculates the states, their responses and each U and V. Our own scripts take means, gaps and orbitals' shares from its outputs, and the middle of any V that it gives only as a range.", "caveats": ["U and V are calculated, but the orbitals on which they act were chosen here partly for giving gaps nearer to some measured ones, perhaps including this crystal's."]}, "notes": ["The DFT code calculated U and V by linear response in r²SCAN, from small finite shifts of the levels, in the ground state's magnetic order and with no atom moved, and repeated that until they were self-consistent."], "values": {"mean_U_by_linear_response_in_r²SCAN_in_eV": 6.58, "mean_V_to_the_ligands_by_linear_response_in_r²SCAN_in_eV": 0.92, "band_gap_by_r²SCAN+U+V_in_eV": 5.51, "band_gap_by_r²SCAN+U_with_its_own_U_and_no_V_in_eV": 5.51, "largest_moment_of_an_atom_by_r²SCAN+U+V_in_μB": 3.49}, "structure": {"cell": {"a": 10.317, "b": 6.009, "c": 4.688}, "sites": [["Li", "4a", 0, 0, 0], ["Fe", "4c", 0.2186, 0.25, 0.4716], ["P", "4c", 0.4063, 0.25, 0.9169], ["O", "4c", 0.044, 0.25, 0.7102], ["O", "4c", 0.4051, 0.25, 0.2419], ["O", "8d", 0.1651, 0.5462, 0.2843]], "relaxed_in": "r²SCAN+U (U = 2.5 eV on Fe)", "starting_structure": "a measured one from the Crystallography Open Database"}, "notes_on_the_results": {"notes": ["U: Fe 6.58 eV. V: Fe–O 1.28 eV at 2.06 Å and 0.57 eV at 2.26 Å, with 0.77 to 1.03 eV at lengths between.", "Even in the doubled cell that was used, the shifted atom repeats every 9.4 Å, so U and V may not have fully converged.", "Raising the d levels of one Fe atom drives electrons out of its shell at 0.0339 per eV with the potential held, and at 0.0281 once the other electrons have responded. U is roughly the difference of those two rates' reciprocals.", "Occupations of the natural d orbitals, out of 1: Fe, 6.14 electrons, majority 1.00 × 5 and minority 0.99, 0.06 × 2, 0.02 × 2.", "Band gap: U and V give 5.51 eV, the same U alone gives 5.51 eV, and plain r²SCAN gives 1.34 eV.", "Moments within atomic spheres, with U and V, with the same U alone and with neither, in turn: Fe 3.49, 3.51 and 3.41 μB.", "Within 0.3 eV of the k-mesh's band edges, the valence band is 53% Fe d and 45% O p, and the conduction band 4% Fe d and 94% other orbitals. Here d is counted on the 2+ ions' orbitals, and the other orbitals are all the rest, such as s bands and the other cations' empty shells."]}, "run_times": {"this_calculation": ["r²SCAN+U+V self-consistent Hubbard parameters by finite-difference linear response in the cell and a supercell, with ground states and bands (224 atoms, 2 k-points, spin-polarised): 98 min on 60 vCPUs (AMD EPYC)."]}}